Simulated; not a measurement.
{"formula": "NaMgMnBr5", "space_group": "C2/c", "property": "band gap", "method": {"name": "HSE06, without phonons or spin–orbit coupling", "program": "dft"}, "notes": ["Whether the gap is direct is judged in the zone of the magnetic cell, which is twice as large as the crystal's primitive cell and folds its bands.", "Excitations within a partly filled d shell can absorb light far below this gap.", "The remaining notes are on the crystal's structure and ground state.", "r²SCAN+U+rVV10 can choose the wrong magnetic order, or give one to a crystal that really has none."], "structure": {"cell": {"a": 8.69, "b": 11.89, "c": 9.661, "beta": 111.91}, "sites": [["Na", "4e", 0, 0.3479, 0.25], ["Mg", "4a", 0, 0, 0], ["Mn", "4e", 0, 0.686, 0.25], ["Br", "4e", 0, 0.0901, 0.25], ["Br", "8f", 0.1427, 0.193, 0.6242], ["Br", "8f", 0.1835, 0.4367, 0.9566]], "relaxed_in": "r²SCAN+U+rVV10 (U = 1.7 eV on Mn)", "starting_structure": "a calculated one from the Alexandria database"}, "values": {"band_gap_eV": 4.7, "gap_type": "direct", "least_direct_gap_eV": 4.7, "sizes_of_the_largest_moments_within_atomic_spheres_μB": {"Mn": 4.42}}, "ground_state": {"method": "r²SCAN+U+rVV10", "program": "dft", "energy_above_hull_meV_per_atom": 86, "band_gap_eV": 4.13, "magnetic_order": "antiferromagnetic"}, "notes_on_the_results": {"on_the_method": {"known_error": "We have no test on such salts of divalent manganese, and in our tests on ten ionic halides without moments, to which it gave 4 to 6 eV, HSE06 was 1.1 to 2.6 eV narrower than the measured band gap."}}, "run_times": {"this_property": ["HSE06 single point with band energies (32 atoms, 6 k-points, bands at 6 k-points, spin-polarised): 71 s on 32 vCPUs (Intel Xeon)."]}}